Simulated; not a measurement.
{"formula": "Dy(IO3)3", "space_group": "P2_1/c", "property": "point defect", "of": {"defect": "F on O's site", "site": ["O", "4e", 0.3664, 0.6633, 0.0474]}, "method": {"name": "HSE06 supercell at one k-point, with the atoms held where r²SCAN left them after a search in PBEsol, and corrected for its size", "program": "VASP 6.6.1, with our DFT code for the band gap and the permittivities, and pydefect 0.10.1 for the correction"}, "notes": ["Only the nearest neighbours are listed, so longer bonds may be left out.", "The remaining notes are on the crystal's structure and ground state.", "Dy is calculated as trivalent, with its 4f electrons held in the core, so their moment and levels are left out. Its PAW file is pslibrary's, regenerated with an added f projector that was set by agreement with VASP.", "The gap in r²SCAN is usually too narrow, but the 4f levels that are left out, above all Pr's and Tb's, can really lie inside a wide gap, and make the real one narrower still.", "The ground state's values with spin–orbit coupling are our DFT code's without it, plus the changes that VASP finds in r²SCAN, since our DFT code can't add it with our PAW files that hold 4f electrons in the core."], "caution": "Some of these results are doubtful; see the notes after them.", "structure": {"cell": {"a": 7.072, "b": 8.544, "c": 13.354, "beta": 99.3}, "sites": [["Dy", "4e", 0.17, 0.2426, 0.1452], ["I", "4e", 0.1641, 0.704, 0.1107], ["I", "4e", 0.2683, 0.025, 0.8894], ["I", "4e", 0.3298, 0.5448, 0.8558], ["O", "4e", 0.0206, 0.5268, 0.3893], ["O", "4e", 0.0313, 0.167, 0.4915], ["O", "4e", 0.1503, 0.6971, 0.8233], ["O", "4e", 0.1489, 0.5236, 0.1807], ["O", "4e", 0.2217, 0.2119, 0.8234], ["O", "4e", 0.3221, 0.0847, 0.0201], ["O", "4e", 0.3369, 0.0307, 0.2296], ["O", "4e", 0.3664, 0.6633, 0.0474], ["O", "4e", 0.4675, 0.1716, 0.6399]], "relaxed_in": "r²SCAN", "starting_structure": "a calculated one from the Materials Project"}, "values": {"host_band_gap_eV": 4.9, "stable_charges": [1, 0, -1], "transition_levels": [{"charges": "+1/0", "above_valence_band_eV": 2.41, "below_conduction_band_eV": 2.5}, {"charges": "0/-1", "above_valence_band_eV": 2.99, "below_conduction_band_eV": 1.91}]}, "ground_state": {"method": "r²SCAN", "program": "our DFT code", "energy_above_hull_meV_per_atom": 0, "magnetic_order_without_4f_moments": "none"}, "notes_on_the_results": {"notes": ["Charges from +1 to −1 were calculated, in a supercell of 104 atoms whose images lie 11.1 Å apart. There, at one mean-value k-point, away from Γ, VASP relaxed twelve defect structures with PBEsol, and then, with r²SCAN, the best at each charge that the defect held. A relaxation stops, often at its first step in the second functional, once it is predicted to gain under 4 meV more in the first or 8 meV in the second, and that gain is counted. One that runs out of steps may have up to 50 meV left. The size correction (after Kumagai and Oba) uses a static permittivity of 8.3 to 9.8 by axis. Of three sites it is on the one that is lowest at a charge of +1, by 0.19 and 0.23 eV in PBEsol. Its other charges were started only there, and on another site its levels may differ. Of the nine sites that O has, only three were calculated.", "VASP then ran HSE06 on four of the defect's structures and on the perfect cell, with the atoms held. Those are the states that were stable in r²SCAN or might become so, and the hybrid hasn't tested any other charge. The valence-band top is the perfect cell's highest level, moved by r²SCAN's step from its k-point to the true top, and the gap of 4.9 eV is HSE06's by our DFT code. These values leave out spin–orbit coupling, which narrows the ground state's gap by 0.05 eV. The 4f electrons of Dy are held in the core, so any band edge, level or trapping that they would bring is left out.", "As the Fermi level rises through the gap, the defect's charge goes from +1 to 0, then −1. (+1/0) lies 2.41 eV above the valence-band top and 2.50 eV below the conduction-band bottom. (0/−1) lies 2.99 eV above the valence-band top and 1.91 eV below the conduction-band bottom.", "Counting from the valence-band top, the study from r²SCAN's energies, in the same gap, has (+1/0) at 2.03 eV; (0/−1) unsettled at 3.26 eV. That study's energy at a charge of 0 isn't plain r²SCAN's, whose self-interaction tends to spread a carrier. The trapped electron's energy is taken from its orbital, as calculated in the same structure without that carrier. Not all of that study's levels are settled.", "At a charge of +1, it has 1 I at 1.98 Å, where O had 1 I at 1.81 Å, and lies 0.4 Å off the site. At a charge of 0, with one unpaired electron and 74% of the atoms' spin on one I and one O, it has 2 I at 2.32 to 2.61 Å and 2 O at 2.70 to 2.76 Å, where O had 2 I at 1.81 to 2.72 Å and 2 O at 2.79 Å, and one O atom has moved 0.9 Å towards the defect's site. At a charge of −1, it has 2 I at 2.32 to 2.45 Å and 1 O at 2.73 Å, where O had 1 I at 1.81 Å and 1 O at 2.93 Å (of which 1 I is now 3.04 Å away), and lies 0.7 Å off the site.", "With self-interaction taken out, the study in r²SCAN traps an electron 2.87 eV from the conduction-band bottom, at a charge of 0. Methods can differ by half an eV or more on such a carrier, even on one structure.", "HSE06 often makes so wide a gap too narrow, by a few tenths of an eV or, in the widest, by over 2 eV, so levels may lie further from one edge or both than is given, and one just inside the true gap may be missed.", "Another form of this crystal is 5 meV per atom lower, so this one may be unstable to a distortion that this supercell can't hold."], "on_the_method": {"known_error": "Twenty donors' levels were 0.13 eV from measured ones on average, but the eight deeper than 0.1 eV were 0.3 off and the worst 1.2."}}, "run_times": {"this_property": ["Our DFT code, r²SCAN single point (52 atoms, 18 k-points): 11 s on 16 vCPUs (AMD EPYC).", "Our DFT code, HSE06 single point with band energies (52 atoms, 12 k-points, bands at 3 k-points): 6.0 min on 32 vCPUs (AMD EPYC).", "Our DFT code, r²SCAN single point with band energies (52 atoms, 24 k-points, bands at 4 k-points): 29 s on 16 vCPUs (AMD EPYC).", "Our DFT code, r²SCAN DFPT Γ-point phonons, permittivity and Born charges with their ground state (52 atoms, 18 k-points, 32-point k-mesh for the field's response in a reduced basis): 1.8 h on 16 vCPUs (AMD EPYC).", "pydefect, finite-size charge corrections, 20 runs: 2 to 4 s each on 4 vCPUs, summing to 56 s.", "Its runs, timed or not, include those on the perfect crystal, and the semilocal search for the defect's structures."]}}